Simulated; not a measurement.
{"formula": "Ta3B2", "space_group": "P4/mbm", "property": "vacancy", "of": {"defect": "B vacancy", "charge": 0}, "method": {"name": "r²SCAN supercell, relaxed in a fixed cell", "program": "dft", "known_error": "In 25 pure metals the vacancy's energy was 0.3 eV from the measured one on average and up to 1.1 eV off; no alloy or metallic compound was checked, and of magnetic compounds only two oxides, whose O vacancies were 0.3 and 0.9 eV too high."}, "notes": ["It is in a supercell of 60 atoms that repeats every 9.3 Å.", "In the compound the chemical potential of B is at most its element's, and wherever it is lower, the vacancy costs less by as much.", "The values leave out spin–orbit coupling."], "values": {"formation_energy_with_its_atom_put_in_its_element_eV": 3.61, "the_same_with_no_atom_moved_eV": 3.79, "element_as": "α-rhombohedral B (space group R-3m)", "change_of_net_moment_muB": 0.0}, "structure": {"cell": {"a": 6.183, "c": 3.289}, "sites": [["Ta", "2a", 0, 0, 0], ["Ta", "4h", 0.177, 0.677, 0.5], ["B", "4g", 0.3915, 0.8915, 0]], "relaxed_in": "r²SCAN", "starting_structure": "a calculated one from the Materials Project"}, "ground_state": {"method": "r²SCAN", "program": "dft", "energy_above_hull_meV_per_atom": 0, "magnetic_order": "none"}, "notes_on_the_results": {"notes": ["Relaxing moves the nearest atom, B, by 0.09 Å outwards.", "A learned potential (PET-OMat) gave DFT its first guess, and found no other low minimum by pushing the atoms around this vacancy."]}, "run_times": {"this_property": ["The learned potential PET-OMat, relaxations of a supercell with a vacancy (59 atoms, 1 defect position): 27 s on 16 vCPUs (AMD EPYC).", "r²SCAN relaxation in a fixed cell, 2 runs (24 k-points): 1.9 min (60 atoms, 3 steps) and 3.0 min (59 atoms, 4 steps) on 16 vCPUs (AMD EPYC).", "r²SCAN single point, 5 runs: from 21 s (10 atoms, 1,080 k-points) to 4.3 min (59 atoms, 180 k-points) on 16 vCPUs (AMD EPYC), summing to 8.6 min.", "r²SCAN single point (10 atoms, 144 k-points): 5 s on 4 vCPUs (AMD EPYC).", "Together these used 3.7 vCPU-hours.", "Its runs, timed or not, include those on the perfect crystal, but not any shared ones behind its element's energy."]}}